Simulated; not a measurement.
{"formula": "FeCoPt2", "space_group": "P4/mmm", "property": "plasma frequency and Fermi velocity", "method": {"name": "r²SCAN", "program": "The DFT code and BoltzTraP2 26.3.1", "known_error": "In our tests on 28 metals, its plasma frequencies missed the measured ones by 13% in the median and were mostly too high, most of all in the magnets Fe and FeSn, at 1.7 and 2.6 times the measured."}, "notes": ["BoltzTraP2 interpolated the bands from 810 irreducible k-points. The sums over the Fermi surface are at 300 K, without spin–orbit coupling. The plasma frequency is Drude's, unscreened. All electrons are taken to have one mean free path λ, which isn't calculated. Correlations that make electrons heavier are left out.", "These are the figures of the magnetic order that is given, and can change much with that order.", "The remaining notes are on the crystal's structure and ground state.", "r²SCAN can give a metal moments that are too large, or that the real one lacks, and can choose the wrong order."], "caution": "The crystal's structure or ground state is in some doubt; see the notes after the results.", "values": {"plasma_frequency_eV": 6.39, "rms_fermi_velocity_1e5_m_per_s": 7.06, "resistivity_times_mean_free_path_1e-16_ohm_m2": 10.5, "lowest_plasma_frequency_eV": 6.35, "highest_plasma_frequency_eV": 6.48, "resistivity_times_mean_free_path_along_best_axis_1e-16_ohm_m2": 9.56, "resistivity_times_mean_free_path_along_worst_axis_1e-16_ohm_m2": 11.1, "spin_polarisation_of_current_percent": 56}, "structure": {"cell": {"a": 3.831, "c": 3.721}, "sites": [["Fe", "1a", 0, 0, 0], ["Co", "1c", 0.5, 0.5, 0], ["Pt", "2e", 0, 0.5, 0.5]], "relaxed_in": "r²SCAN", "starting_structure": "a calculated one from the Open Quantum Materials Database"}, "ground_state": {"method": "r²SCAN", "program": "dft", "energy_above_hull_meV_per_atom": 0, "magnetic_order": "ferromagnetic"}, "notes_on_the_results": {"notes": ["The plasma frequency is 6.35 eV in the ab plane and 6.48 along c, with a root mean square of 6.39.", "The resistivity times λ is 11.1 × 10⁻¹⁶ Ω m² in the ab plane and 9.56 along c, with a harmonic mean of 10.5.", "The mean plasma frequency is 5.65 eV for the majority spin and 3.00 eV for the minority spin, which add in squares. In these sums the two spins have 0.14 and 0.29 states per eV and atom, with root-mean-square velocities of 10.9 and 4.03 × 10⁵ m/s. With one relaxation time, the current's spin polarisation is 56%, in favour of the majority spin.", "The remaining notes are on the crystal's structure and ground state.", "Only estimates put some other structures of this formula higher, so one may still be lower. They rest partly on a stored DFT result in the DFT code's r²SCAN+rVV10, shifted by a fit to the scale of the DFT code's r²SCAN, and partly on a structure that a learned potential relaxed, and DFT didn't."]}, "run_times": {"this_property": ["r²SCAN single point with band energies, 2 runs (4 atoms, 3,920 k-points, spin-polarised): 15 s (bands at 135 k-points) and 15 s (bands at 322 k-points) on 16 vCPUs (AMD EPYC).", "BoltzTraP2, band interpolation and Boltzmann transport, 3 runs (4 atoms, 11 bands): from 17 s (322 irreducible k-points) to 29 s (810 irreducible k-points) on 4 vCPUs (AMD EPYC), summing to 64 s.", "r²SCAN single point with band energies, 3 runs (4 atoms, 3,920 k-points, spin-polarised): from 14 s (bands at 810 k-points) to 18 s (bands at 320 k-points) on 16 vCPUs (AMD EPYC), summing to 49 s.", "Together these used 25 vCPU-minutes."]}}